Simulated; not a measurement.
{"formula": "BaPtSbO6", "space_group": "P312", "property": "band gap", "method": {"name": "HSE06, without phonons or spin–orbit coupling", "program": "dft", "known_error": "In our one test on a magnet of a 4d or 5d metal HSE06's gap was about 2 eV wider than the measured one, and in 44 magnetic insulators of 3d metals it missed by 0.7 eV on average."}, "notes": ["The least direct gap is taken within one spin.", "HSE06's band edges were sought on its k-mesh, at points where the ground state's bands lie at or near their edges, and where its own levels pointed to a narrower gap. So a place that symmetry doesn't fix is usually taken from those bands, and is only rough.", "HSE06 with spin–orbit coupling isn't set up here for magnets.", "Spin–orbit coupling, which is left out, may change this gap.", "Coordinates of k are in the reciprocal axes of the conventional cell.", "The remaining notes are on the crystal's structure and ground state.", "Without a U, r²SCAN can turn an insulating oxide or halide with moments into a metal.", "The magnetic orders were compared without spin–orbit coupling, which is strong on Pt, and can change which is lowest.", "r²SCAN can give a metal moments that are too large, or that the real one lacks, and can choose the wrong order."], "caution": "Some of these results are doubtful; see the notes after them.", "values": {"band_gap_eV": 1.09, "gap_type": "indirect, but nearly direct", "valence_top_at": "M", "conduction_bottom_at": "near k = (0.25, 0, 0)", "least_direct_gap_eV": 1.12, "least_direct_gap_at": "M", "band_gap_with_spin_orbit_eV": null, "sizes_of_the_largest_moments_within_atomic_spheres_μB": {"Pt": 0.34, "O": 0.2}}, "structure": {"cell": {"a": 5.289, "c": 5.819}, "sites": [["Ba", "1a", 0, 0, 0], ["Pt", "1d", "1/3", "2/3", 0.5], ["Sb", "1f", "2/3", "1/3", 0.5], ["O", "6l", 0.0025, 0.3797, 0.3097]], "relaxed_in": "r²SCAN", "starting_structure": "a calculated one from the Alexandria database"}, "ground_state": {"method": "r²SCAN", "program": "dft", "energy_above_hull_meV_per_atom": 52, "band_gap_eV": 0.0, "band_gap_with_spin_orbit_eV": 0.0, "magnetic_order": "ferromagnetic", "kind_of_order_is_decided_in_this_method": false}, "notes_on_the_results": {"notes": ["Both edges belong to the minority spin.", "HSE06 can hold up moments and open a false gap in a compound of a 4d or 5d metal that is really a metal, as many ruthenates and molybdates are.", "The structure was relaxed as a metal's, since r²SCAN leaves it no gap.", "The remaining notes are on the crystal's structure and ground state.", "The magnetic order is undecided, since the lowest states are too close to rank with confidence.", "A distortion to a lower symmetry strains the crystal by up to 1.5% and shifts atoms by up to 0.04 Å, which is averaged out in the structure that is given."]}, "run_times": {"this_property": ["HSE06 single point with band energies, 2 runs (9 atoms, 5×5×5 k-mesh, spin-polarised): 78 s (bands at 5 k-points) and 80 s (bands at 9 k-points) on 16 vCPUs (AMD EPYC)."]}}